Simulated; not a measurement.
{"material": "amorphous SiO₂/largely crystalline HfO₂ with an oxide layer of 75% W and 25% Y", "family": "dipole layers between amorphous silica and largely crystalline hafnia", "design": {"dopant": "Y", "codopant": "W", "share": 75}, "added_cations_1e14_per_cm2": {"W": 5.44, "Y": 1.81}, "method": "Learned potentials made this structure. NEP89 quenched the two films, and PET-MAD relaxed them, and then, with every mass set to 25 u, melted the middle of the stack at 5000 K, held it at 3200 K for 4.5 ps, cooled it to 1400 K in 9 ps and then to 100 K, and relaxed it. r²SCAN at 500 eV (PAW, Γ point, dipole correction) then relaxed it for up to 12 steps, towards 0.12 eV/Å. Atoms tagged 0 stayed where the potentials put them, and those tagged 2 moved as one body. The undoped stacks' and crystalline oxides' values were calculated beforehand in the DFT code, with the same PAW files. A threshold shift is the vacuum step of a blank, which is the same stack with a layer of HfO₂, less this stack's.", "check_against_measurements": "This method missed its check: for six elements, differences between mean shifts were 0.32 V off, where 0.25 was allowed and predicting no change gives 0.44. That supports a large change's direction, and not its size. The other quantities are unchecked. No measured shift was compared for W. Measured with Y alone, in other stacks: −0.14 V for 0.1 nm of its oxide, and −0.22 V for 0.7 nm (Zheng et al., IEEE Transactions on Electron Devices, 2022).", "limits": "There is no silicon channel, gate metal or fixed charge, and the layer was put at the interface by hand. The potentials have no explicit long-range electrostatics. PET-MAD's energies favour large dipoles more than r²SCAN's do, so it probably exaggerates differences between layers. The slab's free faces can set its gap. The melt's height is fixed by an assumed volume for each oxide, which the added thickness mostly repeats.", "note": "This is one small glass. Its step scatters from glass to glass by 0.6 to 1.2 V, depending on the layer, so only the mean of many is a prediction. A state's shares are as the DFT code divides it among the atoms, and another division would give other shares.", "zero_of_the_shifts": "The blank only adds HfO₂ to HfO₂, which should shift nothing, yet its vacuum step lies 0.26 ± 0.05 V from that of the stack with no layer, for an unknown cause. So the zero of these shifts is unsure by about that much, and those from the blank were mostly more negative than the measured ones. This layer's mean shift is negative from the blank and positive from the stack with no layer, so the calculation doesn't show which way it moves a threshold.", "threshold_shift_of_all_cells_V": {"mean": -0.235, "standard_error": 0.076, "cells": 127, "mean_from_the_stack_with_no_layer": 0.027}, "r2SCAN": {"vacuum_step_hafnia_less_silica_eV": 0.178, "slab_gap_eV": 3.072, "highest_filled_state_shares": {"O": 0.96, "Si": 0.0, "Hf": 0.04, "Y": 0.0, "W": 0.0}, "lowest_empty_state_shares": {"O": 0.4, "Si": 0.01, "Hf": 0.03, "Y": 0.0, "W": 0.56}, "threshold_shift_V": -0.946, "largest_force_left_eV_per_angstrom": 0.116, "dopants": {"W": {"effective_coordination_number": 4.18, "oxygen_bond_angstrom": 1.803, "share_of_its_oxygens_on_Si": 0.04, "share_of_its_oxygens_on_Hf": 0.39}, "Y": {"effective_coordination_number": 5.99, "oxygen_bond_angstrom": 2.283, "share_of_its_oxygens_on_Si": 0.23, "share_of_its_oxygens_on_Hf": 0.38}}, "Si_O_Si_bridges": 46, "oxygens_on_one_Si": 3, "O_O_bonds": 0}, "structure_from_the_learned_potentials": {"cell_angstrom": [10.5, 10.5, 31.0], "elements": "O Si Si O O Si Si O O Si O O O O O O Si Si O O O O O Si O O O O O Si O O Si Si Si O O O O O Si O Si O O Si O Si O O O O O O Si Si Si O Si O Si O O O O O Si Si Si O O O O O Hf O O O O O Hf O Hf O Hf O O O O Hf O O O O O Hf O Hf Hf O Hf O O Hf Hf O O O O Hf O O Hf O O Hf Hf O Hf Hf O Hf Hf O O O Hf O O O O Hf O Hf O O Hf Hf O O O O O O O O O O O O Y O O O W O Y O O O W W W O O O O O O O W W O", "tags": "10001001011011011111001100001111101001110010110010011001110010110010011122221221212122121122222112222121121211221221121211111121211221122211111111111111111111111111111111111", "positions_angstrom": [[3.29, 3.935, 9.922], [0.858, 0.258, 6.848], [0.683, 7.931, 6.5], [0.767, 7.976, 8.13], [7.232, 3.636, 13.212], [5.648, 7.048, 6.755], [1.409, 3.101, 6.913], [4.11, 5.856, 12.643], [6.904, 7.275, 5.703], [1.38, 0.852, 12.222], [0.039, 10.4, 12.218], [8.52, 2.298, 8.376], [5.315, 0.3, 11.731], [6.551, 1.556, 10.184], [2.857, 6.079, 8.22], [2.566, 10.239, 12.436], [2.43, 5.974, 12.475], [4.905, 1.724, 11.02], [8.991, 7.956, 11.533], [1.957, 8.792, 10.377], [10.346, 3.455, 6.655], [1.143, 9.414, 5.966], [1.487, 1.967, 13.392], [9.437, 9.519, 11.392], [4.306, 6.373, 6.099], [8.108, 4.556, 7.154], [7.948, 8.412, 7.787], [8.141, 2.042, 5.903], [8.069, 10.383, 11.626], [7.739, 2.681, 9.747], [8.744, 5.42, 11.956], [2.089, 5.906, 10.871], [4.956, 6.825, 11.554], [8.178, 8.204, 6.166], [6.665, 10.493, 10.928], [1.36, 10.481, 8.371], [1.685, 6.778, 5.972], [1.555, 1.783, 10.866], [6.445, 9.377, 9.801], [2.014, 7.536, 12.774], [8.206, 0.493, 6.456], [6.148, 6.028, 7.903], [8.563, 3.872, 12.399], [6.993, 0.261, 7.551], [1.813, 4.716, 13.298], [2.684, 8.726, 11.842], [1.627, 2.932, 8.5], [8.802, 3.104, 6.979], [9.966, 9.576, 9.86], [5.395, 8.51, 7.484], [6.852, 3.969, 9.405], [8.656, 2.921, 11.024], [4.594, 6.202, 10.108], [9.749, 0.4, 6.97], [2.838, 5.842, 6.626], [2.53, 2.51, 9.774], [8.107, 6.635, 11.138], [6.56, 6.886, 11.676], [6.639, 9.308, 8.22], [1.596, 1.596, 6.28], [0.882, 3.435, 13.783], [2.412, 4.269, 6.34], [4.246, 8.285, 11.677], [4.681, 2.922, 11.973], [9.667, 7.594, 5.977], [8.064, 9.692, 5.461], [3.178, 5.523, 9.714], [0.899, 9.18, 9.221], [7.376, 5.182, 8.471], [8.147, 6.18, 9.546], [9.917, 3.505, 13.177], [3.858, 1.521, 9.794], [4.599, 6.577, 23.727], [4.269, 8.326, 25.538], [3.121, 10.077, 25.112], [7.078, 4.827, 25.492], [0.702, 4.954, 21.891], [9.522, 8.33, 25.535], [7.121, 10.08, 23.532], [5.994, 3.137, 19.721], [0.457, 1.327, 24.006], [0.756, 3.392, 15.396], [5.714, 4.826, 24.014], [8.783, 9.821, 20.237], [3.124, 3.076, 25.11], [1.826, 4.832, 25.488], [7.189, 5.205, 17.869], [7.127, 6.571, 23.53], [8.397, 2.381, 19.485], [7.171, 10.18, 21.357], [4.597, 3.077, 23.719], [4.595, 10.08, 23.728], [9.848, 6.58, 23.722], [1.824, 1.327, 25.478], [9.521, 4.832, 25.539], [2.121, 10.042, 21.374], [0.705, 8.353, 21.792], [8.377, 6.577, 25.115], [5.712, 1.329, 24.017], [9.519, 1.323, 25.534], [8.375, 3.078, 25.12], [5.944, 10.286, 19.791], [1.871, 3.081, 23.526], [2.033, 3.106, 21.436], [7.376, 3.239, 18.041], [7.127, 3.077, 23.534], [3.392, 10.233, 19.785], [9.847, 3.081, 23.73], [8.414, 4.628, 21.256], [9.963, 1.212, 20.252], [9.841, 10.077, 23.717], [7.08, 8.327, 25.484], [10.071, 5.068, 20.198], [1.871, 10.074, 23.525], [1.876, 6.576, 23.526], [7.296, 2.952, 21.37], [7.214, 6.456, 21.408], [4.266, 1.331, 25.538], [4.617, 4.891, 20.219], [3.123, 6.576, 25.113], [3.217, 4.785, 21.71], [4.543, 1.293, 20.069], [2.15, 6.659, 21.39], [4.577, 4.719, 17.973], [3.203, 1.416, 21.608], [0.703, 1.26, 21.889], [0.462, 4.831, 24.011], [3.28, 8.345, 21.515], [1.828, 8.329, 25.482], [8.738, 2.972, 16.46], [0.811, 6.619, 19.802], [8.375, 10.076, 25.114], [7.078, 1.331, 25.493], [10.162, 8.383, 19.715], [6.403, 8.337, 21.837], [4.268, 4.823, 25.533], [0.461, 8.33, 24.007], [5.71, 8.328, 24.014], [3.31, 0.122, 15.885], [5.889, 1.38, 21.816], [5.951, 4.738, 21.882], [8.494, 1.352, 21.732], [8.859, 6.937, 20.395], [0.436, 3.119, 20.184], [2.808, 8.478, 17.895], [7.724, 7.318, 16.179], [4.032, 1.607, 17.89], [9.07, 8.898, 14.559], [5.331, 1.482, 14.462], [0.158, 1.749, 17.907], [4.509, 8.309, 19.518], [5.683, 5.446, 15.337], [0.758, 10.147, 19.818], [3.398, 6.401, 19.803], [6.356, 6.337, 16.719], [1.772, 3.98, 17.645], [5.254, 3.68, 13.928], [5.937, 6.458, 19.953], [3.45, 7.764, 15.254], [3.739, 3.234, 15.821], [5.044, 0.957, 16.126], [2.628, 8.924, 16.211], [10.414, 3.248, 17.058], [10.196, 6.393, 15.368], [5.273, 7.471, 17.483], [9.773, 4.516, 18.216], [5.949, 10.045, 16.398], [9.721, 8.281, 17.776], [6.187, 2.254, 16.881], [0.88, 8.882, 15.802], [3.454, 3.399, 17.579], [9.628, 7.94, 15.886], [3.347, 3.163, 19.7]]}, "structure_after_r2SCAN": {"cell_angstrom": [10.5, 10.5, 31.0], "elements": "O Si Si O O Si Si O O Si O O O O O O Si Si O O O O O Si O O O O O Si O O Si Si Si O O O O O Si O Si O O Si O Si O O O O O O Si Si Si O Si O Si O O O O O Si Si Si O O O O O Hf O O O O O Hf O Hf O Hf O O O O Hf O O O O O Hf O Hf Hf O Hf O O Hf Hf O O O O Hf O O Hf O O Hf Hf O Hf Hf O Hf Hf O O O Hf O O O O Hf O Hf O O Hf Hf O O O O O O O O O O O O Y O O O W O Y O O O W W W O O O O O O O W W O", "tags": "10001001011011011111001100001111101001110010110010011001110010110010011122221221212122121122222112222121121211221221121211111121211221122211111111111111111111111111111111111", "positions_angstrom": [[3.338, 3.944, 9.868], [0.858, 0.258, 6.848], [0.683, 7.931, 6.5], [0.767, 7.976, 8.13], [7.348, 3.732, 13.116], [5.648, 7.048, 6.755], [1.409, 3.101, 6.913], [4.195, 5.892, 12.596], [6.904, 7.275, 5.703], [1.447, 0.865, 12.192], [0.098, 10.442, 12.169], [8.52, 2.298, 8.376], [5.346, 0.327, 11.731], [6.611, 1.573, 10.203], [2.857, 6.079, 8.22], [2.629, 10.249, 12.385], [2.514, 6.0, 12.447], [4.942, 1.753, 11.026], [9.038, 7.969, 11.515], [1.969, 8.787, 10.36], [10.346, 3.455, 6.655], [1.143, 9.414, 5.966], [1.588, 1.976, 13.352], [9.477, 9.536, 11.41], [4.306, 6.373, 6.099], [8.108, 4.556, 7.154], [7.948, 8.412, 7.787], [8.141, 2.042, 5.903], [8.096, 10.377, 11.649], [7.774, 2.705, 9.757], [8.901, 5.448, 11.876], [2.157, 5.932, 10.847], [5.027, 6.849, 11.502], [8.178, 8.204, 6.166], [6.7, 10.512, 10.941], [1.36, 10.481, 8.371], [1.685, 6.778, 5.972], [1.608, 1.795, 10.836], [6.475, 9.404, 9.802], [2.101, 7.555, 12.755], [8.206, 0.493, 6.456], [6.148, 6.028, 7.903], [8.703, 3.911, 12.35], [6.993, 0.261, 7.551], [1.93, 4.718, 13.221], [2.743, 8.737, 11.803], [1.627, 2.932, 8.5], [8.802, 3.104, 6.979], [9.97, 9.585, 9.857], [5.395, 8.51, 7.484], [6.852, 3.969, 9.405], [8.757, 2.954, 10.976], [4.654, 6.204, 10.069], [9.749, 0.4, 6.97], [2.838, 5.842, 6.626], [2.576, 2.522, 9.752], [8.184, 6.643, 11.103], [6.631, 6.878, 11.631], [6.639, 9.308, 8.22], [1.596, 1.596, 6.28], [1.012, 3.452, 13.739], [2.412, 4.269, 6.34], [4.304, 8.304, 11.587], [4.736, 2.976, 11.943], [9.667, 7.594, 5.977], [8.064, 9.692, 5.461], [3.23, 5.532, 9.698], [0.899, 9.18, 9.221], [7.376, 5.182, 8.471], [8.181, 6.18, 9.51], [10.039, 3.53, 13.148], [3.914, 1.542, 9.78], [4.972, 6.797, 23.594], [4.642, 8.547, 25.405], [3.493, 10.297, 24.979], [7.45, 5.047, 25.359], [1.07, 5.181, 21.754], [9.895, 8.55, 25.402], [7.493, 10.3, 23.399], [6.331, 3.366, 19.594], [0.829, 1.547, 23.873], [1.012, 3.47, 15.338], [6.086, 5.046, 23.88], [9.153, 10.028, 20.105], [3.496, 3.297, 24.977], [2.198, 5.052, 25.355], [7.531, 5.395, 17.66], [7.499, 6.791, 23.397], [8.731, 2.583, 19.361], [7.546, 10.399, 21.224], [4.969, 3.297, 23.586], [4.968, 10.3, 23.594], [10.22, 6.801, 23.589], [2.197, 1.547, 25.345], [9.894, 5.052, 25.406], [2.487, 10.253, 21.245], [1.072, 8.567, 21.643], [8.749, 6.798, 24.982], [6.084, 1.549, 23.884], [9.892, 1.543, 25.401], [8.747, 3.298, 24.987], [6.336, 10.524, 19.649], [2.244, 3.301, 23.393], [2.39, 3.316, 21.308], [7.679, 3.432, 17.944], [7.499, 3.298, 23.401], [3.775, 10.426, 19.67], [10.22, 3.301, 23.597], [8.771, 4.846, 21.122], [10.323, 1.415, 20.125], [10.213, 10.297, 23.584], [7.453, 8.547, 25.351], [10.432, 5.3, 20.082], [2.244, 10.294, 23.392], [2.248, 6.797, 23.392], [7.658, 3.169, 21.255], [7.584, 6.67, 21.277], [4.638, 1.552, 25.405], [4.979, 5.11, 20.092], [3.496, 6.796, 24.98], [3.584, 4.991, 21.57], [4.907, 1.49, 19.951], [2.517, 6.88, 21.258], [4.893, 4.921, 17.828], [3.575, 1.636, 21.48], [1.077, 1.47, 21.746], [0.834, 5.051, 23.878], [3.654, 8.558, 21.4], [2.2, 8.549, 25.349], [9.068, 3.117, 16.398], [1.182, 6.836, 19.655], [8.747, 10.297, 24.981], [7.45, 1.552, 25.36], [10.53, 8.594, 19.565], [6.76, 8.556, 21.675], [4.64, 5.043, 25.4], [0.833, 8.551, 23.874], [6.082, 8.548, 23.881], [3.628, 0.343, 15.751], [6.258, 1.596, 21.677], [6.312, 4.956, 21.749], [8.865, 1.574, 21.61], [9.228, 7.157, 20.258], [0.794, 3.341, 20.067], [3.262, 8.674, 17.724], [8.104, 7.487, 15.931], [4.386, 1.792, 17.772], [9.471, 9.084, 14.388], [5.647, 1.661, 14.342], [0.464, 1.881, 17.873], [4.925, 8.515, 19.426], [5.976, 5.65, 15.17], [1.129, 10.348, 19.68], [3.779, 6.631, 19.677], [6.724, 6.543, 16.521], [2.088, 4.139, 17.527], [5.393, 3.859, 13.863], [6.328, 6.641, 19.808], [3.911, 8.026, 15.049], [4.049, 3.382, 15.719], [5.383, 1.15, 16.014], [3.034, 9.116, 16.05], [10.723, 3.391, 17.032], [10.577, 6.57, 15.202], [5.707, 7.676, 17.362], [10.102, 4.732, 18.108], [6.282, 10.228, 16.248], [10.078, 8.471, 17.601], [6.53, 2.44, 16.753], [1.285, 9.01, 15.637], [3.78, 3.583, 17.486], [10.017, 8.117, 15.723], [3.693, 3.365, 19.555]]}, "run_times": ["melt and quench of 2 cells with the learned potential PET-MAD, 64 runs (173 atoms): 2,105 to 6,368 s each on 4 vCPUs (AMD EPYC, Intel Xeon).", "r²SCAN relaxation, 128 runs (173 atoms): 142 to 796 s each on 16 vCPUs (AMD EPYC, Intel Xeon).", "HSE06 single point, 4 runs (173 atoms): 520 to 941 s each on 16 vCPUs (AMD EPYC, Intel Xeon)."]}